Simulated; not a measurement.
{"formula": "CaTaSbO6", "space_group": "P-31c", "property": "lattice thermal conductivity", "of": {"temperature_K": 600}, "method": {"name": "the phonons' Boltzmann equation with three-phonon, four-phonon and isotope scattering, and wave-like tunnelling between branches, on forces from r²SCAN", "program": "The DFT code, phono3py 4.13 and FourPhonon 1.3, with our own scripts for the force constants", "known_error": "In our test of r²SCAN near 300 K on 44 crystals that are bonded in three dimensions, it lay typically 13% above single crystals' measured values and 50% above polycrystals', and one in ten was off by a factor of 2."}, "notes": ["The crystal is taken as perfectly ordered, and any mixing of its elements on one kind of site, as in a solid solution, would usually lower the conductivity, and greatly if their masses differ widely.", "The conductivity is a mean over directions, for the perfect lattice as it is at 0 K, whether or not that survives to this temperature.", "The force constants were fitted to the forces in 78 randomly displaced supercells, with Born charges found by perturbation theory with r²SCAN.", "The strongest bonds set the cubic forces' share, which says little of a loosely held atom.", "The carriers' medians are weighted by the heat that each mode carries, and that of the free path needn't be the product of the other two. These medians follow whichever modes still carry the heat, so more scattering can raise them.", "The carriers' speed along a direction is only its part that way, and the figures that name no direction are of the mean.", "Branches are counted from the lowest at each wavevector.", "The phonons' mesh has 405 wavevectors, and a listed mode's share of the heat is that of all its equivalent wavevectors together. The modes nearest Γ also stand for the longer waves that the mesh misses, so their shares, and those of the lowest frequencies, depend on the mesh.", "Tunnelling between branches is in the conductivity, and is left out of the shares of the heat and of the medians.", "Wavevectors q are in the reciprocal axes of the conventional cell.", "The values leave out spin–orbit coupling.", "The remaining notes are on the crystal's structure and ground state.", "In a wide-gap oxide of Ti, V, Nb, Ta, Mo or W, the gap in r²SCAN is typically 0 to 15% below the measured edge of absorption, by our tests."], "values": {"conductivity_W_per_m_K": 3.2, "conductivity_by_axis_W_per_m_K": {"a": 3.9, "b": 3.9, "c": 1.7}, "isotopically_pure_conductivity_W_per_m_K": 3.2, "conductivity_in_100_nm_grains_W_per_m_K": 2.5, "conductivity_by_axis_within_one_100_nm_grain_W_per_m_K": {"a": 3.1, "b": 3.1, "c": 1.4}, "frequency_below_which_heat_is_carried_in_100_nm_grains_cm-1": {"50%": 73, "90%": 218}, "percent_of_heat_by_the_lowest_three_branches_in_100_nm_grains": 48, "lattice_thermal_diffusivity_mm2_per_s": 1.1, "isochoric_heat_capacity_MJ_per_m3_K": 2.85, "heat_carriers": {"median_free_path_nm": 15, "median_speed_km_per_s": 2.9, "median_lifetime_ps": 5.4, "percent_of_heat_capacity_that_carries_half_the_heat": 0.81}, "heat_carriers_along_the_best_direction": {"median_speed_km_per_s": 2.5, "median_lifetime_ps": 5.2, "percent_of_heat_capacity_that_carries_half_the_heat": 0.46}, "heat_carriers_along_the_worst_direction": {"median_speed_km_per_s": 1.5, "median_lifetime_ps": 6.3, "percent_of_heat_capacity_that_carries_half_the_heat": 0.49}, "frequency_below_which_heat_is_carried_cm-1": {"50%": 58, "90%": 190}, "percent_of_heat_by_frequency_cm-1": {"0 to 50": 24, "50 to 100": 47, "100 to 150": 16, "150 to 200": 4, "200 to 250": 2, "250 to 300": 2, "over 300": 5}, "percent_of_heat_by_branch": {"1": 15, "2": 15, "3": 26, "4": 4, "5": 7, "6": 4, "7 to 54": 29}, "modes_that_carry_the_most_heat": [{"branch": 3, "at": "q = (1/9, 0, 0)", "equivalent_wavevectors": 6, "frequency_cm-1": 52, "speed_km_per_s": 6.3, "lifetime_ps": 18, "percent_of_heat": 12.5}, {"branch": 3, "at": "q = (1/9, 0, 1/5)", "equivalent_wavevectors": 12, "frequency_cm-1": 57, "speed_km_per_s": 5.6, "lifetime_ps": 7.6, "percent_of_heat": 6.9}, {"branch": 2, "at": "q = (1/9, 0, 1/5)", "equivalent_wavevectors": 12, "frequency_cm-1": 31, "speed_km_per_s": 3.2, "lifetime_ps": 12, "percent_of_heat": 3.7}, {"branch": 1, "at": "q = (1/9, 0, 1/5)", "equivalent_wavevectors": 12, "frequency_cm-1": 29, "speed_km_per_s": 2.7, "lifetime_ps": 17, "percent_of_heat": 3.6}, {"branch": 2, "at": "q = (1/9, 0, 0)", "equivalent_wavevectors": 6, "frequency_cm-1": 28, "speed_km_per_s": 3.3, "lifetime_ps": 14, "percent_of_heat": 2.8}, {"branch": 1, "at": "q = (1/9, 0, 0)", "equivalent_wavevectors": 6, "frequency_cm-1": 20, "speed_km_per_s": 2.4, "lifetime_ps": 25, "percent_of_heat": 2.5}, {"branch": 5, "at": "q = (1/9, 1/9, 1/5)", "equivalent_wavevectors": 6, "frequency_cm-1": 86, "speed_km_per_s": 5.2, "lifetime_ps": 7.2, "percent_of_heat": 2.3}, {"branch": 3, "at": "q = (0, 0, 1/5)", "equivalent_wavevectors": 2, "frequency_cm-1": 28, "speed_km_per_s": 4.0, "lifetime_ps": 25, "percent_of_heat": 2.1}], "heat_capacity_weighted_anharmonic_linewidth_percent_of_frequency": 3.6, "cubic_forces_at_classical_thermal_displacements_percent_of_harmonic": 20, "four_phonon_percent_of_heat_carrying_phonons_scattering": 10, "tunnelling_percent_of_conductivity": 14}, "structure": {"cell": {"a": 5.287, "c": 9.955}, "sites": [["Ca", "2b", 0, 0, 0], ["Ta", "2c", "1/3", "2/3", 0.25], ["Sb", "2d", "2/3", "1/3", 0.25], ["O", "12i", -0.001, 0.3705, 0.1413]], "relaxed_in": "r²SCAN", "starting_structure": "a calculated one from the Alexandria database"}, "ground_state": {"method": "r²SCAN", "program": "dft", "energy_above_hull_meV_per_atom": 63, "magnetic_order": "none"}, "notes_on_the_results": {"notes": ["The conductivity would be 10% higher without four-phonon scattering, and unchanged in the relaxation-time approximation.", "Our own correction for the longest sound waves, which phono3py's mesh samples poorly, gives 13% of the conductivity.", "The grains' walls are taken to scatter every phonon. The conductivity in grains includes 0.44 W/(m K) of tunnelling, which was calculated again with the walls' scattering added to the modes' widths. The values by axis within one grain include tunnelling.", "Tunnelling isn't calculated again for the mean values without four-phonon scattering and with one isotope of each element, but is held at 0.44 W/(m K).", "By the fitted force constants, the lowest optical mode at Γ is 63 cm⁻¹, moving the atoms mostly perpendicular to c, with 48% of its kinetic energy on Ta, 30% on Sb and 22% on O; and the lowest mode of the waves that double the cell, at A, is 41 cm⁻¹, moving the atoms mostly perpendicular to c, with 44% of its kinetic energy on Ta, 28% on Sb and 22% on O. A mode can be low because its atoms are heavy, so these shares needn't show which atom is held most loosely.", "A separate calculation of its harmonic spectrum, by frozen waves, found no imaginary mode at its own wavevectors."]}, "run_times": {"this_property": ["Drawing of randomly displaced supercells: 2 s on 4 vCPUs (AMD EPYC).", "r²SCAN single point, 76 runs: from 7 s (54 atoms, 2×2×2 k-mesh) to 21 s (90 atoms, 2×2×2 k-mesh) on 16 vCPUs (AMD EPYC), summing to 16 min.", "r²SCAN single point, 6 runs (54 atoms, 6 k-points): 13 to 22 s each on 4 vCPUs (AMD EPYC), summing to 99 s.", "r²SCAN DFPT permittivity and Born charges with their ground state (18 atoms, 48 k-points, further k-points of its own for the field's response): 13 s on 16 vCPUs (AMD EPYC).", "phono3py and FourPhonon, phonon Boltzmann transport with three-phonon scattering and randomly sampled four-phonon processes, after a fit of force constants to given forces (18 atoms, 405 three-phonon q-points): 4.9 min on 16 vCPUs (AMD EPYC).", "Together these used 5.6 vCPU-hours."]}}